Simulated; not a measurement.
{"formula": "Zn2SnO4", "space_group": "P4_122", "property": "point defect", "of": {"defect": "interstitial Zn"}, "method": {"name": "r²SCAN supercell at one k-point, searched from several starting structures in PBEsol, corrected for its size, and set against HSE06's band edges, with the energies of the states that are stable or nearly so from a larger supercell of 280 atoms", "program": "VASP 6.6.1, with our DFT code for the band edges and the permittivity, and pydefect 0.10.1 for the correction", "known_error": "This sort of defect wasn't checked systematically, but donors' levels deeper than 0.1 eV were 0.4 eV from measured ones on average, and anion vacancies' 0.6 eV; formation energies were 0.5 eV off for Schottky and Frenkel pairs, nearly all in halides, and a like calculation of neutral oxygen vacancies was 0.8 eV off; those tests had no larger supercell."}, "notes": ["Only its likeliest places were calculated, so a lower one may have been missed. Only the nearest neighbours are listed, so longer bonds may be left out. HSE06 often makes so wide a gap too narrow, by a few tenths of an eV or, in the widest, by over 2 eV, so levels may lie further from one edge or both than is given, and one just inside the true gap may be missed. The edges' error also passes into the formation energies of charged states, and of those with a shallow or localised carrier.", "The remaining notes are on the crystal's structure and ground state.", "The gap of an oxide of Zn, Cd, In or tetravalent Sn in r²SCAN is often half the real one."], "caution": "Some of these results are doubtful; see the notes after them.", "structure": {"cell": {"a": 6.133, "c": 8.615}, "sites": [["Zn", "4a", 0, 0.2249, 0], ["Zn", "4c", 0.2538, 0.2538, 0.375], ["Sn", "4b", 0.5, 0.234, 0], ["O", "8d", 0.0102, 0.2554, 0.7561], ["O", "8d", 0.2574, 0.4776, 0.9901]], "relaxed_in": "r²SCAN", "starting_structure": "a calculated one from the Alexandria database"}, "values": {"host_band_gap_eV": 3.26, "stable_charges": [2, 1, 0], "further_charges_may_be_stable": true, "transition_levels": [{"charges": "+2/+1", "above_valence_band_eV": 3.15, "below_conduction_band_eV": 0.11, "kind": "shallow donor"}, {"charges": "+1/0", "above_valence_band_eV": 3.23, "below_conduction_band_eV": 0.03, "kind": "shallow donor"}], "formation_energy_with_fermi_level_at_valence_band_top_eV": {"+2": -3.26, "+1": -0.11, "0": 3.12}, "formation_energy_with_fermi_level_in_mid_gap_eV": 0.0, "growth_for_these_energies": {"favours_the_defect": "most", "chemical_potentials_from_elements_at_0_K_eV": {"Zn": -0.47}, "in_equilibrium_with": ["the phases into which the crystal would decompose, in its place", "elemental Sn", "solid ZnO from the Materials Project"]}, "opposite_growth": {"chemical_potentials_from_elements_at_0_K_eV": {"Zn": -2.17}, "in_equilibrium_with": ["the phases into which the crystal would decompose, in its place", "O₂ gas at 1000 K and 1 bar", "solid SnO₂ from the Materials Project"], "adds_to_formation_energy_eV": 1.7}}, "ground_state": {"method": "r²SCAN", "program": "our DFT code", "energy_above_hull_meV_per_atom": 8, "magnetic_order": "none"}, "notes_on_the_results": {"notes": ["Charges from +2 to 0 were calculated, in a supercell of 112 atoms whose images lie 12.2 Å apart. There, at one mean-value k-point, away from Γ, VASP relaxed 19 defect structures with PBEsol, and then, with r²SCAN, the best at each charge that the defect held. A relaxation stops, often at its first step in the second functional, once it is predicted to gain under 4 meV more in the first or 8 meV in the second, and that gain is counted. One that runs out of steps may have up to 50 meV left. The size correction (after Kumagai and Oba) uses a static permittivity of 11.0.", "Aligned by the mean electrostatic potential, HSE06's valence-band top lies 0.96 eV below r²SCAN's, and its conduction-band bottom 0.29 eV above r²SCAN's, whose gap is 2.01 eV with the supercell's settings. These values leave out spin–orbit coupling, which hardly changes the ground state's gap. Unless it is said below, a deep level stays put while those edges move, so its depth changes by that edge's shift.", "With r²SCAN, VASP also relaxed the states that are stable or nearly so in a larger supercell, of 280 atoms whose images lie 16.2 Å apart, and corrected them likewise. That changed their energies by +0.04 eV at +2. The results include those changes, while the structures and any other state's energy are the first cell's. Counting from the valence-band top, the first cell alone gave (+2/+1) shallow, about 0.11 eV from the conduction-band bottom by a hydrogen-like model; (+1/0) shallow, about 0.028 eV from the conduction-band bottom by a hydrogen-like model.", "The level (+2/+1) is shallow: no deeper state of its electron was found by a search that began in PBEsol, and a hydrogen-like model with a calculated band mass of 0.25 free-electron masses binds it by roughly 0.11 eV. The level (+1/0) is shallow: no deeper state of its electron was found by a search that began in PBEsol, and a hydrogen-like model with a calculated band mass of 0.25 free-electron masses binds it by roughly 0.028 eV.", "At a charge of +2, it has 5 O at 1.88 to 2.28 Å, and one Zn atom has moved 1.3 Å away from it.", "These energies put the crystal 8 meV per atom above its competing phases of other formulas, which is within the functional's error, so it is taken as level with them, which narrows the chemical potentials' range or fixes them. From its element at 0 K, whatever else that would form, it costs 0.47 eV less.", "No run was made at a negative charge, since the search stops where PBEsol shows no level of the defect's own for more electrons, so such a state isn't ruled out.", "O₂ is taken as no richer than at 1000 K and 1 bar, and all else is at 0 K. With the Fermi level less than 1.63 eV above the valence-band top its energy is below zero, so it would form until it had pushed the Fermi level back."]}, "run_times": {"this_property": ["Our DFT code, HSE06 single point with band energies (28 atoms, 32 k-points, bands at 2 k-points): 2.3 min on 16 vCPUs (AMD EPYC).", "Our DFT code, r²SCAN single point with band energies (28 atoms, 64 k-points, bands at 4 k-points): 20 s on 4 vCPUs (AMD EPYC).", "Our DFT code, r²SCAN DFPT Γ-point phonons, permittivity and Born charges with their ground state (28 atoms, 54 k-points, further k-points of its own for the field's response): 2.7 min on 16 vCPUs (AMD EPYC).", "pydefect, finite-size charge corrections, 13 runs: 2 to 3 s each on 4 vCPUs (AMD EPYC), summing to 36 s.", "Its runs, timed or not, include those on the perfect crystal, and any on an element, but not those behind its hull of competing phases."]}}